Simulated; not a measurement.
{"formula": "Rb2BaPaSe4", "space_group": "P2/m", "property": "orbital make-up of the electronic states", "method": {"name": "r²SCAN+rVV10, with Löwdin's projections of the states", "program": "our DFT code", "known_error": "In our tests on 61 crystals, our DFT code and VASP agreed within 0.05 eV on a centre and 1 point on a share nine times in ten, but another choice of orbitals often changes a share by 10 to 60% of itself, and typically moves a centre by 0.1 eV, or by 0.3 for an early metal's d and 0.7 for a metal's p."}, "notes": ["Our DFT code projects the states on free atoms' orbitals, made orthogonal by Löwdin's method, and our own script averages over energy, so counts and shares are approximate.", "A shell's centre is the mean energy of the middle 80% of its filled states, over all its element's atoms, and its marks are the means around their 10% and 90% points. Its count includes its share of the bonds, so a formally empty shell has one too.", "Energies are from the valence-band top, and states are counted down to −12 eV, or −17 for Rb 4p, Ba 5p, Pa 6d and Se 4p. A shell may have gaps between its marks, so its centre is a mean and needn't be a level. Weight in a distant band can pull a mark far out, and the centre too.", "In reality the 5f states of Pa are much changed by spin–orbit coupling and by correlation, which are left out, so their figures are only a rough guide.", "The shares of the highest filled and the lowest empty state are means over any states that are degenerate with them. Those within 0.3 eV can differ, since a flatter band nearby can outweigh that state.", "The rest of the states lies in shells that aren't named, such as most elements' outer s, or in no orbital, as between the atoms. Most metals' empty p shells aren't projected on, so their neighbours' counts and shares take in part of that weight.", "The empty d shell of Ba is projected on for the shares, and not for the counts.", "The d shells of Ba and Pa are wide enough to take in part of the neighbours' states, so their weight in the filled states can be too high.", "These states are calculated without spin–orbit coupling, which would split Ba 5p, Rb 4p and Se 4p.", "The remaining notes are on the crystal's structure and ground state.", "Few compounds of Pa have been made, so a missing competing phase is likelier than usual.", "A partly filled 5f shell has several states in r²SCAN, and a calculation can end in one that is up to 0.1 eV per atom above the lowest, with another gap and another ranking of the magnetic orders.", "r²SCAN puts the filled 5f levels of protactinium too high and the empty ones too low, so the real gap may be much wider than r²SCAN's.", "With spin–orbit coupling a gap in r²SCAN+rVV10 is usually too narrow, so it needn't be nearer the real one than the gap without.", "r²SCAN+rVV10 can choose the wrong magnetic order, or give one to a crystal that really has none."], "caution": "The crystal's structure or ground state is in some doubt; see the notes after the results.", "values": {"filled_shells": {"Rb 4p": {"electrons_per_atom": 6.0, "centre_eV": -11.8, "lower_mark_eV": -12.5, "upper_mark_eV": -11.1}, "Ba 5p": {"electrons_per_atom": 6.0, "centre_eV": -13.21, "lower_mark_eV": -13.8, "upper_mark_eV": -12.0}, "Pa 6d": {"electrons_per_atom": 2.4, "centre_eV": null, "lower_mark_eV": null, "upper_mark_eV": -2.5}, "Pa 5f": {"electrons_per_atom": 1.8, "centre_eV": -0.9, "lower_mark_eV": -2.5, "upper_mark_eV": 0.0}, "Se 4p": {"electrons_per_atom": 4.9, "centre_eV": -2.57, "lower_mark_eV": -3.6, "upper_mark_eV": -1.8}}, "shares_within_0.3_eV_of_the_valence_band_top_percent": {"Pa 5f": 99}, "shares_within_0.3_eV_of_the_conduction_band_bottom_percent": {"Pa 5f": 78, "Pa 6d": 7, "Se 4p": 5, "Ba 5d": 4, "the rest": 5}, "shares_of_the_highest_filled_state_percent": {"Pa 5f": 99}, "shares_of_the_lowest_empty_state_percent": {"Pa 5f": 80, "Pa 6d": 12, "Se 4p": 3, "Ba 5d": 2, "the rest": 4}}, "structure": {"cell": {"a": 7.914, "b": 4.458, "c": 8.261, "beta": 108.06}, "sites": [["Rb", "1a", 0, 0, 0], ["Rb", "1e", 0.5, 0.5, 0], ["Ba", "1f", 0, 0.5, 0.5], ["Pa", "1g", 0.5, 0, 0.5], ["Se", "2m", 0.2733, 0, 0.7075], ["Se", "2n", 0.2922, 0.5, 0.2991]], "relaxed_in": "r²SCAN+rVV10", "starting_structure": "a calculated one from the Alexandria database"}, "ground_state": {"method": "r²SCAN+rVV10", "program": "our DFT code", "energy_above_hull_meV_per_atom": 16, "magnetic_order": "antiferromagnetic", "kind_of_order_is_decided_in_this_method": false}, "notes_on_the_results": {"notes": ["Part of Pa 6d lies far down, among the s bands, which pull its lower mark down to −12.9 eV, and can pull its centre too, which comes out at −4.38 eV, so neither is given as a value.", "The highest energy at which Rb 4p holds most of the states is −10.87 eV, and the next band begins 6.60 eV above that. The highest energy at which Ba 5p holds most of the states is −13.17 eV, with no empty range between that and the next filled states.", "The remaining notes are on the crystal's structure and ground state.", "The ground state's moments on protactinium are the spins alone, without the orbital moments that spin–orbit coupling brings. The real moments on protactinium, and their order, may be quite different, or they may vanish.", "The magnetic order is undecided, since the lowest states are too close to rank with confidence.", "The gap depends on the order: in r²SCAN+rVV10 and on the same k-points, another state, with a net moment of 1.0 μB per formula unit, has a gap that is 0.13 eV narrower."]}, "run_times": {"this_property": ["Our DFT code, r²SCAN+rVV10 single point with density of states, 2 runs (16 atoms, 4×4×4 k-mesh, 392-point k-mesh for the density of states, spin-polarised): 5.2 to 5.8 min each on 16 vCPUs (Intel Xeon).", "Of these, the runs added for the analysis of the shells (methods run: r²SCAN+rVV10) used 94 vCPU-minutes.", "Of these, the runs added for the analysis of the band edges (methods run: r²SCAN+rVV10) used 82 vCPU-minutes.", "A calculation may also rest on runs that weren't added for it."]}}